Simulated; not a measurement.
{"formula": "Y2AlSi", "space_group": "Pmc2_1", "property": "magnetic moments under pressure", "method": {"name": "r²SCAN, from cells of slightly less and more volume with the shape and atoms relaxed, at 0 K", "program": "dft", "known_error": "In our tests of r²SCAN on three strongly magnetic metals, the net moment's fall with pressure was within 12% of the measured one in two of them, but three times too small in YFe₂, and in 29 crystals whose d ln m/d ln V was 1 or more, another meta-GGA found no magnetic order in half, and typically differed by a factor of two in the rest."}, "caution": "The crystal's structure or ground state is in some doubt; see the notes after the results.", "values": {"log_moment_slope_with_log_volume": 0.29, "hydrostatic_bulk_modulus_GPa": 79.4}, "structure": {"cell": {"a": 3.993, "b": 5.836, "c": 8.05}, "sites": [["Y", "2a", 0, 0.1291, 0], ["Y", "2b", 0.5, 0.3607, 0.3584], ["Al", "2a", 0, 0.3742, 0.6441], ["Si", "2b", 0.5, 0.1263, 0.7163]], "relaxed_in": "r²SCAN", "starting_structure": "a guess, made by putting other elements into another crystal's structure, and relaxing or resizing it with learned potentials"}, "ground_state": {"method": "r²SCAN", "program": "dft", "energy_above_hull_meV_per_atom": 8, "magnetic_order": "antiferromagnetic"}, "notes_on_the_results": {"notes": ["With 2% less and more volume (steps of 0.02 in ln V), and the shape and atoms relaxed, in the same magnetic order, the pressure changes by +1.65 and −1.53 GPa, which is a bulk modulus of 79.4 GPa. Each 1% of volume changes a by 0.31%, b by 0.33% and c by 0.37%.", "The integral of the spin density's size, which is 0.16 μB per atom, changes by −0.51% when squeezed and by +0.63% when stretched, so d ln m/d ln V is 0.29.", "The remaining notes are on the crystal's structure and ground state.", "The crystal lies 8 meV per atom above another structure of this formula, one built by analogy with a form of Pr₂AlSi, in space group Amm2.", "Only some starts reach its moments, and DFT often gives such a metal moments that the real one lacks, so this one's may not be real."]}, "run_times": {"this_property": ["r²SCAN relaxation in a fixed cell, 6 runs (16 atoms, 264 k-points, spin-polarised): from 31 s (1 step) to 2.9 min (4 steps) on 16 vCPUs, summing to 9.2 min."]}}